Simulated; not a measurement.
{"formula": "Ti2Mo6Al", "space_group": "C2/m", "property": "relaxed structure and formation energy", "method": {"name": "r²SCAN", "program": "dft", "known_error": "On alloys and other crystals with few anions or none in our tests, it missed measured formation enthalpies by 0.05 eV per atom and volumes by 1.5% on average. Its competing phases and elements may have used any of our builds. Put on one zero, their energies agreed within 0.13 meV per atom in nine of ten, but about one magnetic run in fifty ended in another state."}, "notes": ["A learned potential took the relaxation's first steps, and DFT finished it. No distortion of lower symmetry was looked for, except any that an order of spins or orbitals brings, so the crystal may be unstable against one.", "The hull is built from a list of measured and predicted phases of these elements, in the same method. Most of those were relaxed by a learned potential and then loosely by DFT, which in a few left the potential's cell as it was.", "In our tests the cohesive energies of 22 transition metals missed by 0.4 eV per atom on average, and a compound carries its elements' errors in proportion.", "The states at the Fermi level are averaged over about 0.1 eV.", "A label such as Mo1 counts that element's sites, in the structure's order.", "The formation energy is relative to ω-Ti (lower in r²SCAN than its usual form), bcc Mo and fcc Al.", "Our list of phases has no other structure of this formula, so none was compared."], "values": {"formation_energy_eV_per_atom": -0.129, "energy_above_hull_meV_per_atom": 85, "cohesive_energy_eV_per_atom": 5.32, "band_gap_eV": 0.0, "states_at_fermi_level_per_eV_per_atom": 0.68, "unenhanced_sommerfeld_coefficient_mJ_per_K2_per_mol_of_atoms": 1.59, "density_g_per_cm3": 8.25, "volume_Å3_per_atom": 15.62, "magnetic_order": "none", "dimensions_of_bonding": 3, "is_polar": false, "nearest_neighbours_Å": {"Mo–Mo": 2.56, "Ti–Mo": 2.69, "Mo–Al": 2.74}, "neighbours": {"Ti": "11 Mo at 2.69 to 3.15 Å, 2 Al at 2.78 and 3.13 Å and 1 Ti at 2.85 Å", "Mo1": "9 Mo (6 at 2.68 to 2.78 and 3 at 3.18 to 3.24 Å), 4 Ti (1 at 2.71, 2 at 3.06 and 1 at 3.14 Å) and 1 Al at 2.78 Å", "Mo2": "9 Mo (5 at 2.68 to 2.74 and 4 at 3.15 to 3.21 Å), 3 Ti (1 at 2.74 and 2 at 2.75 Å) and 2 Al at 3.12 Å", "Mo3": "8 Mo (4 at 2.56 to 2.78 and 4 at 3.15 to 3.24 Å), 4 Ti (2 at 2.69 and 2 at 3.15 Å) and 2 Al at 2.74 Å", "Al": "10 Mo (4 at 2.74, 2 at 2.78 and 4 at 3.12 Å) and 4 Ti (2 at 2.78 and 2 at 3.13 Å)"}, "lowest_mixture_of_other_formulas": [{"formula": "TiMo4", "space_group": "R-3m", "share_of_atoms": 0.621, "formation_energy_eV_per_atom": -0.137, "structure_is_from": "OQMD"}, {"formula": "Ti3MoAl2", "space_group": "P-3m1", "share_of_atoms": 0.196, "formation_energy_eV_per_atom": -0.417, "structure_is_from": "our own calculations"}, {"formula": "Mo3Al", "space_group": "Pm-3n", "share_of_atoms": 0.183, "formation_energy_eV_per_atom": -0.257, "structure_is_from": "the Materials Project"}], "energy_above_that_mixture_meV_per_atom": 85}, "structure": {"cell": {"a": 13.148, "b": 4.431, "c": 5.194, "beta": 111.71}, "sites": [["Ti", "4i", 0.1155, 0, 0.5703], ["Mo", "4i", 0.2249, 0, 0.1264], ["Mo", "4i", 0.3358, 0, 0.6766], ["Mo", "4i", 0.4487, 0, 0.2372], ["Al", "2a", 0, 0, 0]], "relaxed_in": "r²SCAN", "before_relaxation": {"source": "a calculated one from the Alexandria database", "space_group": "C2/m", "cell": {"a": 13.175, "b": 4.447, "c": 5.217, "beta": 111.63}, "sites": [["Ti", "4i", 0.1153, 0, 0.5696], ["Mo", "4i", 0.2246, 0, 0.1249], ["Mo", "4i", 0.3355, 0, 0.6754], ["Mo", "4i", 0.4482, 0, 0.2361], ["Al", "2a", 0, 0, 0]]}}, "notes_on_the_results": {"notes": ["No lower state came from starting with parallel or opposed spins."]}, "run_times": {"relaxation_and_ground_state": ["The learned potential PET-MAD, first guess at the structure, which DFT may not use (9 atoms): 12 s on 4 vCPUs (AMD EPYC).", "r²SCAN single point, 5 runs (9 atoms): from 9 s (243 k-points, light settings) to 12 s (256 k-points, light settings) on 4 vCPUs (AMD EPYC), summing to 52 s.", "r²SCAN single point, 9 runs: from 7 s (9 atoms, 243 k-points, spin-polarised, light settings) to 21 s (18 atoms, 120 k-points, spin-polarised, light settings) on 16 vCPUs (AMD EPYC), summing to 2.1 min.", "r²SCAN relaxation (9 atoms, 288 k-points, 8 steps): 32 s on 16 vCPUs (Intel Xeon).", "r²SCAN single point with band energies (9 atoms, 320 k-points, bands at 465 k-points): 11 s on 16 vCPUs (AMD EPYC).", "Together these used 50 vCPU-minutes."]}}